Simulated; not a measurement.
{"formula": "Hf5CoRh4", "space_group": "P4/mmm", "property": "magnetic ground state among collinear orders", "method": {"name": "r²SCAN", "program": "dft", "known_error": "On metals of V to Ni other than oxides and halides in our tests, it told rightly whether a magnet has a net moment or is an antiferromagnet in 82 of 96, made strong magnets' net moments 14% too large on average, and gave moments to 13 of 22 that have no magnetic order. Its competing phases and elements may have used any of our builds. Put on one zero, their energies agreed within 0.13 meV per atom in nine of ten, but about one magnetic run in fifty ended in another state."}, "notes": ["The moments are spins alone, and a site's is that within a sphere whose radius is about 0.4 of its atom's shortest bond.", "A label such as Hf3 counts that element's sites, in the structure's order.", "The values with spin–orbit coupling rest on a further run, with no atom moved and the spins started along c. All the others leave it out.", "r²SCAN puts the magnetic metals Cr, Fe and Co too low in energy beside many of their compounds, so one that has been made can seem unstable, most of all where that element is among its competing phases.", "Plain r²SCAN's moments in the antiferromagnetic metals that we tested were about right where the measured ones are large, but 1 to 2 μB too high where those are about 2 μB or less. Plain r²SCAN also gives moments, small or large, to many metals that have no magnetic order."], "caution": "Some of these results are doubtful; see the notes after them.", "values": {"magnetic_order": "antiferromagnetic", "kind_of_order_is_decided_in_this_method": false, "net_moment_μB_per_formula_unit": 0.0, "site_moments_μB": {"Hf3": [0.04, -0.04], "Co": [1.66, -1.66], "Rh2": [0.1, -0.1]}, "with_spin_orbit": {"sizes_of_spin_moments_μB": {"Co": 1.64}}, "without_it_on_the_same_k_points": {"sizes_of_spin_moments_μB": {"Co": 1.64}}, "list_of_orders": [{"order": "the ground state's order (spins opposed in none of the Co–Co pairs at 3.27 Å and all at 15.87 Å)", "energy_meV_per_magnetic_atom": -3.7}, {"order": "parallel spins", "energy_meV_per_magnetic_atom": 0}, {"order": "spins opposed in half of the Co–Co pairs at 3.27 Å and all at 15.87 Å", "energy_meV_per_magnetic_atom": 39}, {"order": "spins opposed in all of the Co–Co pairs at 3.27 Å and none at 15.87 Å", "energy_meV_per_magnetic_atom": 45}]}, "structure": {"cell": {"a": 3.272, "c": 15.872}, "sites": [["Hf", "1a", 0, 0, 0], ["Hf", "2g", 0, 0, 0.201], ["Hf", "2g", 0, 0, 0.4028], ["Co", "1d", 0.5, 0.5, 0.5], ["Rh", "2h", 0.5, 0.5, 0.0999], ["Rh", "2h", 0.5, 0.5, 0.2995]], "relaxed_in": "r²SCAN", "starting_structure": "a calculated one from the Alexandria database"}, "ground_state": {"method": "r²SCAN", "program": "dft", "energy_above_hull_meV_per_atom": 50}, "notes_on_the_results": {"notes": ["By their coarse meshes of k-points, the list's energies can be several meV off.", "The magnetic order is undecided, since the lowest states are too close to rank with confidence. One of them has a net moment of 2.1 μB per formula unit, and the values are for another. Spins are parallel out to 14.63 Å, and opposed in all of the Co–Co pairs at 15.87 Å and in all at 16.21 Å. The spins form alternating (001) layers, 15.9 Å apart.", "This is the lowest state found from 13 collinear starts. The list's distances and energies, per Co, are from rougher runs with fewer k-points, on one structure close to the final one. With the two compared states relaxed and with the full k-points, this state lies 7.9 meV per Co below parallel spins."]}}